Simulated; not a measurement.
{"formula": "Gd2CF2", "space_group": "P-3m1", "property": "Bader charges", "method": {"name": "r²SCAN, with Bader's analysis of the density", "program": "our DFT code", "known_error": "In our tests on over 100 crystals, our DFT code's and VASP's mean charges of an element differed by 0.01 e in the median, and by about 0.3 e at most, in perchlorates, where our DFT code's match a calculation with all the electrons."}, "notes": ["A Bader charge is not an oxidation state: in a salt it's usually smaller, and in an alloy it also counts how the atoms share the space.", "Our own script averages the atoms' charges, and gives any maximum of the density on a bond between two like atoms of a non-metal or metalloid to those atoms.", "The remaining notes are on the crystal's structure and ground state.", "The gap in r²SCAN is typically 20 to 30% too narrow, by our tests.", "r²SCAN can choose the wrong magnetic order, or give one to a crystal that really has none."], "values": {"mean_charges_e": {"Gd": 1.92, "C": -2.16, "F": -0.84}, "mean_basin_volumes_Å3": {"Gd": 15.7, "C": 19.8, "F": 13.0}}, "structure": {"cell": {"a": 3.723, "c": 6.435}, "sites": [["Gd", "2d", "1/3", "2/3", 0.2146], ["C", "1a", 0, 0, 0], ["F", "2d", "1/3", "2/3", 0.6128]], "relaxed_in": "r²SCAN", "starting_structure": "a calculated one from the Materials Project"}, "ground_state": {"method": "r²SCAN", "program": "our DFT code", "energy_above_hull_meV_per_atom": 0, "magnetic_order": "antiferromagnetic"}, "run_times": {"this_property": ["Our DFT code, r²SCAN single point with Bader charges (10 atoms, 288 k-points, spin-polarised): 36 s on 16 vCPUs (AMD EPYC)."]}}